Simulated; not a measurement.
{"formula": "Rb2LaPaTe4", "space_group": "P2/m", "property": "electric field gradients and quadrupole couplings", "method": {"name": "r²SCAN+rVV10", "program": "dft", "known_error": "In our tests on 74 crystals, none a known magnet or with a U, 83 quadrupole couplings lay typically 10% from the measured ones, but small ones can be far off, and in four salts with nearly degenerate d orbitals Fe's Mössbauer splittings were mostly 1.6 to 3 times too large."}, "notes": ["The gradients are for atoms at rest. Vzz is the tensor's principal value of largest size. A coupling is the size of eQVzz/h, for the isotope's tabulated quadrupole moment Q (Stone, IAEA, INDC(NDS)-0833, 2021). A site's number counts its element's sites in the structure's order.", "Spin–orbit coupling is left out, which can move the gradients at and beside Pa and Te. In our tests it moved some heavy elements' by next to nothing, and Bi's in Bi₂Se₃ by over half.", "The gradients are those of the magnetic state, whose order, uneven filling of the orbitals or slight distortion can give a site a gradient or an asymmetry that the structure's symmetry forbids. Where it makes a site's atoms differ, the largest is given. An NQR line leaves out the hyperfine field of that order, which would split it.", "The remaining notes are on the crystal's structure and ground state.", "Few compounds of Pa have been made, so a missing competing phase is likelier than usual.", "A partly filled 5f shell has several states in r²SCAN, and a calculation can end in one that is up to 0.1 eV per atom above the lowest, with another gap and another ranking of the magnetic orders. In our tests, r²SCAN's volumes for metals with moments on uranium, plutonium or americium ran from 6% too small to 15% too large.", "The ground state's moments on protactinium are the spins alone, without the orbital moments that spin–orbit coupling brings. The real moments on protactinium, and their order, may be quite different, and in many such metals they vanish.", "DFT can miss strong correlation in the 5f bands of protactinium, so the real states at the Fermi level may be quite different.", "r²SCAN+rVV10 can give a metal moments that are too large, or that the real one lacks, and can choose the wrong order."], "caution": "The crystal's structure or ground state is in some doubt; see the notes after the results.", "structure": {"cell": {"a": 8.056, "b": 4.569, "c": 8.885, "beta": 107.02}, "sites": [["Rb", "1a", 0, 0, 0], ["Rb", "1e", 0.5, 0.5, 0], ["La", "1f", 0, 0.5, 0.5], ["Pa", "1g", 0.5, 0, 0.5], ["Te", "2m", 0.244, 0, 0.7108], ["Te", "2n", 0.2686, 0.5, 0.2909]], "relaxed_in": "r²SCAN+rVV10", "starting_structure": "a calculated one from the Alexandria database"}, "values": {"sites": {"Rb1": {"Vzz_1e21_V_per_m2": -2.8, "asymmetry": 0.08, "isotope": "87Rb", "quadrupole_coupling_size_MHz": 9.04, "highest_NQR_line_MHz": 4.52}, "Rb2": {"Vzz_1e21_V_per_m2": -2.98, "asymmetry": 0.01, "isotope": "87Rb", "quadrupole_coupling_size_MHz": 9.61, "highest_NQR_line_MHz": 4.81}, "La": {"Vzz_1e21_V_per_m2": 1.68, "asymmetry": 0.63, "Vzz_axis": "along c", "isotope": "139La", "quadrupole_coupling_size_MHz": 8.39, "highest_NQR_line_MHz": 1.72}, "Pa": {"Vzz_1e21_V_per_m2": null}, "Te1": {"Vzz_1e21_V_per_m2": -1.82, "asymmetry": 0.69}, "Te2": {"Vzz_1e21_V_per_m2": 1.66, "asymmetry": 0.36}}}, "ground_state": {"method": "r²SCAN+rVV10", "program": "dft", "energy_above_hull_meV_per_atom": 21, "magnetic_order": "antiferromagnetic", "kind_of_order_is_decided_in_this_method": false}, "notes_on_the_results": {"notes": ["In 10²¹ V/m², Vzz comes out as +5.4 (asymmetry 0.36) at Pa. That isn't given as a value, since the f shell may be partly filled, and this calculation can't be relied on for which of its orbitals are filled.", "At Rb1, Rb2, Te1 and Te2, a coarser mesh of k-points may change the gradient by up to a quarter, or by 0.04 × 10²¹ V/m² where it is small.", "The remaining notes are on the crystal's structure and ground state.", "The magnetic order is undecided, since the lowest states are too close to rank with confidence.", "Spin–orbit coupling takes the ground state's density of states at the Fermi level from 0.28 to 0.63 per eV per atom. So large a change may come from a sharp peak, and is then unreliable."]}, "run_times": {"this_property": ["r²SCAN+rVV10 single point with electric field gradients, 2 runs (16 atoms, spin-polarised): 4.5 min (294 k-points) and 7.5 min (144 k-points) on 16 vCPUs (Intel Xeon)."]}}